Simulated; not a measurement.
{"formula": "LiInSn2Cl6", "space_group": "R3", "property": "electric field gradients and quadrupole couplings", "method": {"name": "r²SCAN+rVV10", "program": "dft", "known_error": "In our tests on 74 crystals, 83 quadrupole couplings of various elements lay typically 10% from the measured ones, and within 25% four times in five, though small ones can be far off."}, "notes": ["The gradients are for atoms at rest. Vzz is the tensor's principal value of largest size. A coupling is the size of eQVzz/h, for the isotope's tabulated quadrupole moment Q (Stone, IAEA, INDC(NDS)-0833, 2021). A site's number counts its element's sites in the structure's order.", "Spin–orbit coupling is left out, which can move the gradients at and beside In and Sn. In our tests it moved some heavy elements' by next to nothing, and Bi's in Bi₂Se₃ by over half.", "The remaining notes are on the crystal's structure and ground state.", "The gap of a halide in r²SCAN+rVV10 is typically 25 to 35% too narrow, by our tests."], "values": {"sites": {"Li": {"Vzz_1e21_V_per_m2": 0.0}, "In": {"Vzz_1e21_V_per_m2": -0.44, "asymmetry": 0.0, "isotope": "115In", "quadrupole_coupling_size_MHz": 8.29, "highest_NQR_line_MHz": 1.38}, "Sn1": {"Vzz_1e21_V_per_m2": -9.82, "asymmetry": 0.0}, "Sn2": {"Vzz_1e21_V_per_m2": -5.88, "asymmetry": 0.0}, "Cl1": {"Vzz_1e21_V_per_m2": 10.5, "asymmetry": 0.4, "Vzz_axis": "towards a neighbouring Sn", "isotope": "35Cl", "quadrupole_coupling_size_MHz": 20.8, "highest_NQR_line_MHz": 10.7}, "Cl2": {"Vzz_1e21_V_per_m2": 8.82, "asymmetry": 0.6, "Vzz_axis": "towards a neighbouring Sn", "isotope": "35Cl", "quadrupole_coupling_size_MHz": 17.4, "highest_NQR_line_MHz": 9.22}}}, "structure": {"cell": {"a": 6.875, "c": 20.762}, "sites": [["Li", "3a", 0, 0, 0], ["In", "3a", 0, 0, 0.4693], ["Sn", "3a", 0, 0, 0.1917], ["Sn", "3a", 0, 0, 0.6602], ["Cl", "9b", 0.0076, 0.3977, 0.5913], ["Cl", "9b", 0.0437, 0.7119, 0.7346]], "relaxed_in": "r²SCAN+rVV10", "starting_structure": "a calculated one from the Alexandria database"}, "ground_state": {"method": "r²SCAN+rVV10", "program": "dft", "energy_above_hull_meV_per_atom": 88, "magnetic_order": "none"}, "notes_on_the_results": {"notes": ["By Löwdin's projections, Cl1's p orbital along the axis of Vzz holds 1.69 electrons, and the two across it 1.90 each on average; Cl2's p orbital along the axis of Vzz holds 1.70 electrons, and the two across it 1.89 each on average. These counts move charge from anions to cations, so they compare only between sites with like neighbours, and to about 0.03 electron. In our tests such counts followed large changes of a gradient, but not always those of about 10%.", "At Li, Vzz is under 0.005 in size, and is counted as zero."]}, "run_times": {"this_property": ["r²SCAN+rVV10 single point with electric field gradients (10 atoms, 196 k-points): 19 s on 16 vCPUs (Intel Xeon).", "r²SCAN+rVV10 single point (10 atoms, 196 k-points): 10 s on 16 vCPUs (Intel Xeon).", "Together these used 7.7 vCPU-minutes."]}}